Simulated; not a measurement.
{"material": "KNb₀.₇₅Sb₀.₂₅O₃/PbHfO₃ on BaTiO₃(001)", "family": "junctions of perovskite oxides", "design": {"substrate": "BaTiO3", "face": "001", "first": "KNb0.75Sb0.25O3", "second": "PbHfO3"}, "junction": "KNb₀.₇₅Sb₀.₂₅O₃/PbHfO₃ on BaTiO₃(001)", "structure": "perovskite", "substrate": "BaTiO₃", "face": "(001)", "method": {"program": "dft", "version": "0.2.0 for most permittivities and relaxations of superlattices", "settings": "PAW at 520 eV. Each layer is relaxed in r²SCAN as a strained bulk crystal. Its band edges are those of a dielectric-dependent hybrid, which is PBE0 with its share of exact exchange set once to the inverse of the layer's electronic permittivity in r²SCAN. r²SCAN adds the shifts from a finer k-mesh and from spin–orbit coupling. The potentials at the atoms of an r²SCAN superlattice line up the two layers, whose middles are held while the interfaces relax, and the barriers are the mean of its two interfaces'."}, "check_against_measurements": {"summary": "The barrier for holes was compared with five measured junctions (Schafranek et al., 2011; Treske et al., 2015; Baniecki et al., 2017; Kim et al., 2019; Hoffmann et al., 2026), which are too few for a verdict. Two of the five are photoemission values that their authors think 0.3 and 0.4 eV too small, and two more junctions were left out since laboratories disagree. Its mean error was 0.58 eV in a value, more than the measured values' mean size of 0.34 eV, and 0.43 eV in a change between two junctions, which beats predicting no change (0.73 eV) only through one of the five. Two barriers calculated as 1.1 eV were measured as 0.16 and 0.30 eV, and one calculated as −0.54 eV as 0.15 eV. HSE06, which hadn't been chosen beforehand, did better on the same five, with 0.37 eV in a value and 0.16 eV in a change. The barrier for electrons did worse than predicting no change, with a mean error of 1.2 eV on six junctions, whose values were derived from valence offsets and gaps, or from tunnelling fits that their authors call underestimates (Kim et al., 2017 and 2019; Cho et al., 2021). Alloys and the gaps are unchecked.", "properties": {"barrier for holes": {"bar": "missed, with too few cases, an error in a change of 0.43 eV, against a bar of 0.35 and 0.73 for predicting no change, and an error in a value of 0.58 eV, against a bar of 0.17", "least_change_taken_as_resolved": "0.75 eV"}}, "failed": {"barrier for electrons": "an error in a change of 0.83 eV, against a bar of 0.13 and 0.27 for predicting no change"}}, "warnings": "An alloy is one small ordered cell, the interfaces are undoped, and the atoms don't vibrate. Whether a layer could be grown, or would relax its strain, separate or take another structure, is untested. Each bulk layer keeps a centre of inversion, so a ferroelectric is calculated unpolarised. The superlattice's free planes can polarise. In five junctions with a titanate, barring their moves in the plane changed the r²SCAN line-up by up to 0.05 eV. Relaxed in the DFT code's r²SCAN, eleven alloys' lattice constants lay from 0.1% below to 0.8% above the interpolated ones, so an alloy's strains can be out by that much. Two B cations in equal amounts are in rock-salt order, whose gap may be far from a random alloy's. The layers share an AO plane at one interface and a BO₂ plane at the other, and the barriers are the mean of the two. Those planes leave no charge even where the cations' valences differ, so any electron gas is left out.", "definitions": "The barrier for electrons is the second layer's conduction edge less the first's, and that for holes is the first's valence edge less the second's. Of the four methods, the last is the result, and the only one that the check against measurements speaks of. The substrate only sets the lattice in the plane. Strain is positive under tension, against a lattice that in an alloy is interpolated linearly between calculated ones.", "barriers_from_the_first_layer_into_the_second_eV": {"r²SCAN": {"electrons": 1.302, "holes": -0.594}, "HSE06": {"electrons": 1.248, "holes": -0.89}, "dielectric-dependent hybrid": {"electrons": 1.161, "holes": -0.953}, "that hybrid with spin–orbit coupling": {"electrons": 0.822, "holes": -0.947}}, "calculated_alignment": "staggered (type II)", "layers": [{"material": "KNb₀.₇₅Sb₀.₂₅O₃", "is_an_ordered_model_of_an_alloy": true, "strains_along_the_cell_vectors_in_the_plane_percent": [0.16, 0.16], "principal_strains_in_the_plane_percent": [0.16, 0.16], "strain_along_the_growth_percent": -0.1, "mean_bonds_A": {"Nb–O": 1.995, "Sb–O": 1.996}, "mean_B_O_B_angles_degrees": {"in the plane": 180.0, "across the plane": 180.0}, "electronic_permittivity_r2scan": 5.07, "share_of_exact_exchange": 0.197, "orbitals_of_the_edges_r2scan": {"valence": {"O 2p": 1.0}, "conduction": {"Nb 4d": 1.0}}, "gap_eV": {"r²SCAN": 2.002, "HSE06": 2.889, "dielectric-dependent hybrid": 3.184, "that hybrid with spin–orbit coupling": 3.181}, "structure_before_relaxing_A": {"symbols": ["O", "O", "O", "O", "O", "O", "O", "O", "O", "O", "O", "O", "Nb", "Nb", "Nb", "Sb", "K", "K", "K", "K"], "cell": [[5.649, 0.0, 0.0], [0.0, 5.649, 0.0], [0.0, 0.0, 7.968373]], "positions": [[1.271025, 1.553475, -0.199213], [4.095525, 1.271025, 0.199213], [1.553475, 4.377975, -0.199213], [4.377975, 4.095525, 0.199213], [0.282444, 0.0, 1.992093], [2.542056, 2.8245, 1.992093], [1.271025, 1.553475, 4.1834], [4.095525, 1.271025, 3.784973], [1.553475, 4.377975, 4.1834], [4.377975, 4.095525, 3.784973], [-0.282444, 0.0, 5.97628], [3.106944, 2.8245, 5.97628], [0.0, 0.0, 0.0], [2.8245, 2.8245, 0.0], [0.0, 0.0, 3.984187], [2.8245, 2.8245, 3.984187], [2.8245, 0.0, 1.992093], [0.0, 2.8245, 1.992093], [2.8245, 0.0, 5.97628], [0.0, 2.8245, 5.97628]]}, "structure_after_relaxing_A": {"symbols": ["O", "O", "O", "O", "O", "O", "O", "O", "O", "O", "O", "O", "Nb", "Nb", "Nb", "Sb", "K", "K", "K", "K"], "cell": [[5.649, 0.0, 0.0], [0.0, 5.649, 0.0], [-0.0, 1.6e-05, 7.968133]], "positions": [[1.412474, 1.41253, 7.968062], [4.236499, 1.412446, 4.7e-05], [1.412501, 4.23657, 7.968085], [4.236526, 4.236487, 7.1e-05], [0.000106, 1.4e-05, 1.992051], [2.824433, 2.82451, 1.991616], [1.411962, 1.411962, 3.984128], [4.237023, 1.41195, 3.984021], [1.411977, 4.237066, 3.984112], [4.237038, 4.237054, 3.984004], [5.648894, 2e-06, 5.976082], [2.824567, 2.824506, 5.976516], [-0.0, -0.0, 0.0], [2.8245, 2.8245, 0.0], [-0.0, 8e-06, 3.984066], [2.8245, 2.824508, 3.984066], [2.824517, 1.4e-05, 1.987224], [1e-05, 2.824492, 1.987247], [2.824483, 2e-06, 5.980908], [-1e-05, 2.824524, 5.980886]]}}, {"material": "PbHfO₃", "is_an_ordered_model_of_an_alloy": false, "strains_along_the_cell_vectors_in_the_plane_percent": [-2.84, -2.84], "principal_strains_in_the_plane_percent": [-2.84, -2.84], "strain_along_the_growth_percent": 2.76, "mean_bonds_A": {"Hf–O": 2.073}, "mean_B_O_B_angles_degrees": {"in the plane": 154.2, "across the plane": 170.3}, "electronic_permittivity_r2scan": 5.86, "share_of_exact_exchange": 0.171, "orbitals_of_the_edges_r2scan": {"valence": {"O 2p": 0.754, "Pb 6s": 0.239}, "conduction": {"O 2s": 0.148, "O 2p": 0.049, "Hf 5s": 0.01, "Hf 5d": 0.044, "Pb 6p": 0.746}}, "gap_eV": {"r²SCAN": 2.71, "HSE06": 3.247, "dielectric-dependent hybrid": 3.392, "that hybrid with spin–orbit coupling": 3.055}, "structure_before_relaxing_A": {"symbols": ["O", "O", "O", "O", "O", "O", "O", "O", "O", "O", "O", "O", "Hf", "Hf", "Hf", "Hf", "Pb", "Pb", "Pb", "Pb"], "cell": [[5.649, 0.0, 0.0], [0.0, 5.649, 0.0], [0.0, 0.0, 8.365262]], "positions": [[1.271025, 1.553475, -0.209138], [4.095525, 1.271025, 0.209138], [1.553475, 4.377975, -0.209138], [4.377975, 4.095525, 0.209138], [0.282442, 0.0, 2.091315], [2.542058, 2.8245, 2.091315], [1.553475, 1.271025, 4.391769], [4.377975, 1.553475, 3.973493], [1.271025, 4.095525, 4.391769], [4.095525, 4.377975, 3.973493], [-0.282442, 0.0, 6.273946], [3.106942, 2.8245, 6.273946], [0.0, 0.0, 0.0], [2.8245, 2.8245, 0.0], [0.0, 0.0, 4.182631], [2.8245, 2.8245, 4.182631], [2.8245, 0.0, 2.091315], [0.0, 2.8245, 2.091315], [2.8245, 0.0, 6.273946], [0.0, 2.8245, 6.273946]]}, "structure_after_relaxing_A": {"symbols": ["O", "O", "O", "O", "O", "O", "O", "O", "O", "O", "O", "O", "Hf", "Hf", "Hf", "Hf", "Pb", "Pb", "Pb", "Pb"], "cell": [[5.649, 0.0, 0.0], [0.0, 5.649, 0.0], [0.0, -0.048193, 8.449267]], "positions": [[1.09598, 1.679811, 8.354977], [3.92048, 1.096496, 0.094289], [1.72852, 4.504311, 8.354977], [4.55302, 3.920996, 0.094289], [0.179917, -0.012048, 2.112317], [2.644583, 2.812452, 2.112317], [1.72852, 1.0724, 4.318923], [4.55302, 1.703907, 4.130344], [1.09598, 3.8969, 4.318923], [3.92048, 4.528407, 4.130344], [5.469083, -0.036145, 6.33695], [3.004417, 2.788355, 6.33695], [0.0, 0.0, -0.0], [2.8245, 2.8245, 0.0], [-0.0, -0.024097, 4.224633], [2.8245, 2.800403, 4.224633], [2.768332, -0.012048, 2.112317], [0.056168, 2.812452, 2.112317], [2.880668, -0.036145, 6.33695], [-0.056168, 2.788355, 6.33695]]}}], "superlattice": {"thicknesses_A": {"KNb₀.₇₅Sb₀.₂₅O₃": 21.9, "PbHfO₃": 27.5}, "atoms_held": [1, 3, 6, 8, 11, 14, 17, 20, 23, 26, 29, 31, 34, 36, 39, 42, 45, 48, 51, 53, 56, 59, 63, 66, 70, 73, 76, 79, 82, 85, 89, 92, 95, 98, 102, 105, 108, 111, 115, 118], "structure_before_relaxing_A": {"symbols": ["O", "O", "O", "O", "O", "O", "O", "O", "O", "O", "O", "O", "O", "O", "O", "O", "O", "O", "O", "O", "O", "O", "O", "O", "O", "O", "O", "O", "O", "O", "O", "O", "O", "Nb", "Nb", "Nb", "Nb", "Nb", "Nb", "Nb", "Nb", "Sb", "Sb", "Sb", "K", "K", "K", "K", "K", "K", "K", "K", "K", "K", "K", "O", "O", "O", "O", "O", "O", "O", "O", "O", "O", "O", "O", "O", "O", "O", "O", "O", "O", "O", "O", "O", "O", "O", "O", "O", "O", "O", "O", "O", "O", "O", "O", "O", "O", "O", "O", "O", "O", "O", "Hf", "Hf", "Hf", "Hf", "Hf", "Hf", "Hf", "Hf", "Hf", "Hf", "Hf", "Hf", "Hf", "Pb", "Pb", "Pb", "Pb", "Pb", "Pb", "Pb", "Pb", "Pb", "Pb", "Pb", "Pb", "Pb"], "cell": [[5.649, 0.0, 0.0], [0.0, 5.649, 0.0], [0.0, -0.156583, 49.372484]], "positions": [[1.412474, 1.255931, 49.372413], [1.412474, 1.41253, 7.968062], [1.412474, 1.412546, 15.936195], [4.236499, 1.412462, 7.96818], [4.236499, 1.412478, 15.936313], [1.412501, 4.079971, 49.372436], [1.412501, 4.23657, 7.968085], [1.412501, 4.236586, 15.936218], [4.236526, 4.236503, 7.968204], [4.236526, 4.236519, 15.936337], [0.000106, 1.4e-05, 1.992051], [0.000106, 3e-05, 9.960184], [0.000106, 4.6e-05, 17.928317], [2.824433, 2.82451, 1.991616], [2.824433, 2.824526, 9.959749], [2.824433, 2.824542, 17.927882], [1.411962, 1.411962, 3.984128], [1.411962, 1.411978, 11.952261], [1.411962, 1.411994, 19.920394], [4.237023, 1.41195, 3.984021], [4.237023, 1.411966, 11.952154], [4.237023, 1.411982, 19.920287], [1.411977, 4.237066, 3.984112], [1.411977, 4.237082, 11.952245], [1.411977, 4.237098, 19.920378], [4.237038, 4.237054, 3.984004], [4.237038, 4.23707, 11.952137], [4.237038, 4.237086, 19.92027], [5.648894, 2e-06, 5.976082], [5.648894, 1.8e-05, 13.944215], [2.824567, 2.824506, 5.976516], [2.824567, 2.824522, 13.944649], [2.824567, 2.824538, 21.912782], [-0.0, -0.0, 0.0], [-0.0, 1.6e-05, 7.968133], [-0.0, 3.2e-05, 15.936266], [2.8245, 2.824516, 7.968133], [2.8245, 2.824532, 15.936266], [-0.0, 8e-06, 3.984066], [-0.0, 2.4e-05, 11.952199], [-0.0, 4e-05, 19.920332], [2.8245, 2.824508, 3.984066], [2.8245, 2.824524, 11.952199], [2.8245, 2.82454, 19.920332], [2.824517, 1.4e-05, 1.987224], [2.824517, 3e-05, 9.955357], [2.824517, 4.6e-05, 17.92349], [1e-05, 2.824492, 1.987247], [1e-05, 2.824508, 9.95538], [1e-05, 2.824524, 17.923513], [2.824483, 2e-06, 5.980908], [2.824483, 1.8e-05, 13.949041], [5.64899, 2.824524, 5.980886], [5.64899, 2.82454, 13.949019], [5.64899, 2.824556, 21.917152], [1.09598, 1.716, 23.930393], [1.09598, 1.667807, 32.37966], [1.09598, 1.619614, 40.828927], [3.92048, 1.084492, 24.118972], [3.92048, 1.036299, 32.568239], [3.92048, 0.988106, 41.017506], [3.92048, 1.096496, 0.094289], [1.72852, 4.5405, 23.930393], [1.72852, 4.492307, 32.37966], [1.72852, 4.444114, 40.828927], [4.55302, 3.908992, 24.118972], [4.55302, 3.860799, 32.568239], [4.55302, 3.812606, 41.017506], [4.55302, 3.920996, 0.094289], [0.179917, -0.024052, 26.137], [0.179917, -0.072245, 34.586267], [0.179917, -0.120438, 43.035534], [2.644583, 2.800448, 26.137], [2.644583, 2.752255, 34.586267], [2.644583, 2.704062, 43.035534], [1.72852, 1.060396, 28.343606], [1.72852, 1.012203, 36.792873], [1.72852, 0.96401, 45.24214], [4.55302, 1.691903, 28.155027], [4.55302, 1.64371, 36.604294], [4.55302, 1.595517, 45.053561], [1.09598, 3.884896, 28.343606], [1.09598, 3.836703, 36.792873], [1.09598, 3.78851, 45.24214], [3.92048, 4.516403, 28.155027], [3.92048, 4.46821, 36.604294], [3.92048, 4.420017, 45.053561], [5.469083, 4.4e-05, 21.912366], [5.469083, -0.048149, 30.361633], [5.469083, -0.096342, 38.8109], [5.469083, -0.144535, 47.260167], [3.004417, 2.776351, 30.361633], [3.004417, 2.728158, 38.8109], [3.004417, 2.679965, 47.260167], [-0.0, -0.012004, 24.024683], [-0.0, -0.060197, 32.47395], [-0.0, -0.10839, 40.923217], [2.8245, 2.812496, 24.024683], [2.8245, 2.764303, 32.47395], [2.8245, 2.71611, 40.923217], [2.8245, 2.8245, 0.0], [-0.0, -0.036101, 28.249316], [-0.0, -0.084294, 36.698583], [-0.0, -0.132487, 45.14785], [2.8245, 2.788399, 28.249316], [2.8245, 2.740206, 36.698583], [2.8245, 2.692013, 45.14785], [2.768332, -0.024052, 26.137], [2.768332, -0.072245, 34.586267], [2.768332, -0.120438, 43.035534], [0.056168, 2.800448, 26.137], [0.056168, 2.752255, 34.586267], [0.056168, 2.704062, 43.035534], [2.880668, 4.4e-05, 21.912366], [2.880668, -0.048149, 30.361633], [2.880668, -0.096342, 38.8109], [2.880668, -0.144535, 47.260167], [5.592832, 2.776351, 30.361633], [5.592832, 2.728158, 38.8109], [5.592832, 2.679965, 47.260167]]}, "structure_after_relaxing_A": {"symbols": ["O", "O", "O", "O", "O", "O", "O", "O", "O", "O", "O", "O", "O", "O", "O", "O", "O", "O", "O", "O", "O", "O", "O", "O", "O", "O", "O", "O", "O", "O", "O", "O", "O", "Nb", "Nb", "Nb", "Nb", "Nb", "Nb", "Nb", "Nb", "Sb", "Sb", "Sb", "K", "K", "K", "K", "K", "K", "K", "K", "K", "K", "K", "O", "O", "O", "O", "O", "O", "O", "O", "O", "O", "O", "O", "O", "O", "O", "O", "O", "O", "O", "O", "O", "O", "O", "O", "O", "O", "O", "O", "O", "O", "O", "O", "O", "O", "O", "O", "O", "O", "O", "Hf", "Hf", "Hf", "Hf", "Hf", "Hf", "Hf", "Hf", "Hf", "Hf", "Hf", "Hf", "Hf", "Pb", "Pb", "Pb", "Pb", "Pb", "Pb", "Pb", "Pb", "Pb", "Pb", "Pb", "Pb", "Pb"], "cell": [[5.649, 0.0, 0.0], [0.0, 5.649, 0.0], [0.0, -0.156583, 49.372484]], "positions": [[1.275405, 1.321791, 49.227257], [1.412474, 1.41253, 7.968062], [1.375573, 1.41264, 15.938697], [4.236499, 1.412462, 7.96818], [4.197437, 1.411618, 15.939454], [1.461391, 4.215221, 49.175258], [1.412501, 4.23657, 7.968085], [1.3755, 4.233035, 15.934848], [4.236526, 4.236503, 7.968204], [4.197884, 4.233667, 15.937328], [0.021803, -0.011929, 1.962926], [0.000106, 3e-05, 9.960184], [-0.006953, -0.008782, 17.924796], [2.7954, 2.847721, 2.028109], [2.824433, 2.824526, 9.959749], [2.811584, 2.825839, 17.933222], [1.40318, 1.408166, 3.99468], [1.411962, 1.411978, 11.952261], [1.430568, 1.393172, 19.923737], [4.239175, 1.410962, 3.978845], [4.237023, 1.411966, 11.952154], [4.249646, 1.413514, 19.899153], [1.399681, 4.244165, 4.006619], [1.411977, 4.237082, 11.952245], [1.417904, 4.233302, 19.932848], [4.236609, 4.247739, 3.989502], [4.237038, 4.23707, 11.952137], [4.231595, 4.243961, 19.921136], [5.643001, 0.00438, 5.978344], [5.648894, 1.8e-05, 13.944215], [2.826332, 2.823561, 5.976043], [2.824567, 2.824522, 13.944649], [2.847271, 2.792844, 21.890354], [-0.012746, 0.009429, 0.003188], [0.0, 1.6e-05, 7.968133], [0.113019, -0.002125, 15.943344], [2.8245, 2.824516, 7.968133], [2.934764, 2.823033, 15.934314], [-0.001225, 0.000487, 3.998809], [0.0, 2.4e-05, 11.952199], [0.006685, -0.001333, 19.934361], [2.819193, 2.828051, 3.981422], [2.8245, 2.824524, 11.952199], [2.833024, 2.820734, 19.918324], [2.818398, 0.00567, 1.990404], [2.824517, 3e-05, 9.955357], [2.853367, -0.002908, 17.925462], [-0.012854, 2.823911, 1.988269], [1e-05, 2.824508, 9.95538], [0.026383, 2.822594, 17.92826], [2.82354, 0.002059, 5.98152], [2.824483, 1.8e-05, 13.949041], [5.646106, 2.825003, 5.981527], [5.64899, 2.82454, 13.949019], [5.659783, 2.825769, 21.936889], [1.133955, 1.686763, 24.107285], [1.09598, 1.667807, 32.37966], [1.104016, 1.612035, 40.8619], [3.937228, 1.098096, 24.010429], [3.92048, 1.036299, 32.568239], [3.928092, 0.990512, 41.02503], [4.159483, 1.28127, -0.048219], [1.741262, 4.552413, 23.88829], [1.72852, 4.492307, 32.37966], [1.730955, 4.442222, 40.803186], [4.519971, 3.950233, 24.132612], [4.55302, 3.860799, 32.568239], [4.563366, 3.802679, 40.991121], [4.366781, 4.174179, -0.119104], [0.162804, -0.142478, 26.144497], [0.179917, -0.072245, 34.586267], [0.162907, -0.216719, 43.037868], [2.681679, 2.931283, 26.132187], [2.644583, 2.752255, 34.586267], [2.66302, 2.794261, 43.031301], [1.725707, 1.06468, 28.282966], [1.72852, 1.012203, 36.792873], [1.748763, 0.934153, 45.177593], [4.544946, 1.689494, 28.144662], [4.55302, 1.64371, 36.604294], [4.55899, 1.600189, 45.040874], [1.099881, 3.892737, 28.382348], [1.09598, 3.836703, 36.792873], [1.072331, 3.763001, 45.266904], [3.904181, 4.533878, 28.192582], [3.92048, 4.46821, 36.604294], [3.901082, 4.430223, 45.120023], [5.623026, 0.003556, 21.898542], [5.477328, -0.018534, 30.363041], [5.469083, -0.096342, 38.8109], [5.529199, -0.061397, 47.248583], [2.993207, 2.749864, 30.359978], [3.004417, 2.728158, 38.8109], [2.946017, 2.593129, 47.230595], [0.009945, -0.009414, 24.041858], [0.0, -0.060197, 32.47395], [0.000915, -0.110827, 40.92392], [2.826732, 2.817932, 24.029411], [2.8245, 2.764303, 32.47395], [2.827597, 2.714496, 40.920079], [2.812499, 2.836097, -0.024539], [-0.004327, -0.034342, 28.254208], [0.0, -0.084294, 36.698583], [-0.002967, -0.136558, 45.159085], [2.824435, 2.791002, 28.250168], [2.8245, 2.740206, 36.698583], [2.817924, 2.687899, 45.145376], [2.771188, -0.075163, 26.162274], [2.768332, -0.072245, 34.586267], [2.76857, -0.16284, 43.042519], [0.050789, 2.851286, 26.105901], [0.056168, 2.752255, 34.586267], [0.051375, 2.739504, 43.020152], [2.849995, 0.01102, 22.044159], [2.873254, -0.034833, 30.357423], [2.880668, -0.096342, 38.8109], [2.857937, -0.103715, 47.244032], [5.594535, 2.766774, 30.36622], [5.592832, 2.728158, 38.8109], [5.590307, 2.646651, 47.253716]]}}, "run_times": ["r²SCAN relaxation of a strained layer in the DFT code, 4 runs (20 atoms): 57 to 95 s each on 16 vCPUs (AMD EPYC, Intel Xeon).", "r²SCAN bands and permittivity of a strained layer in the DFT code, 2 runs (20 atoms): 149 to 154 s each on 16 vCPUs (AMD EPYC, Intel Xeon).", "r²SCAN, HSE06, dielectric-dependent hybrid and spin–orbit levels of a strained layer in the DFT code, 2 runs (20 atoms): 186 to 262 s each on 16 vCPUs (AMD EPYC, Intel Xeon).", "r²SCAN relaxation of the superlattice (120 atoms): 538 s on 16 vCPUs (Intel Xeon)."]}